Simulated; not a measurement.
{"material": "Pm-3m CoAl(110) on I4/m Nb₅Te₄(110)", "family": "joints between two conductors", "design": {"substrate": "Nb5Te4", "film": "CoAl", "fit": 1}, "method": "One abrupt interface between two stoichiometric slabs in vacuum, at 0 K, with the film strained to the substrate. Indices are on the axes of each space group's standard setting. Each crystal was relaxed beforehand in r²SCAN+rVV10 in VASP. The learned potential PET-MAD ranked its faces and endings, and with D3 chose the arrangement, and but for magnetic metals and some other magnets set the film's thinning and inner displacements and each slab's far face, which DFT holds as they are. r²SCAN+rVV10 in our DFT code (PAW, 480 eV, dipole correction) relaxed up to 6 Å on each side of the interface, and the same atoms of each slab alone, for up to three pairs of endings. The values are those of the pair with the highest work of separation less the cost of its two cuts, which is the potential's less what the bare slabs gain in DFT.", "check_against_measurements": {"summary": "The works were compared with published values for 30 pairs. The 6 pairs of solid elements, whose values rest on estimated surface energies, were 0.27 J/m² off (root mean square), but the 24 of a metal on a carbide, nitride or boride, mostly measured as liquid drops and then raised by 28% (the median by which the solid metals' calculated surface energies exceed their liquids' measured surface tensions), were 1.3 J/m² too high on average, and their differences hardly beat predicting none (1.15 against 1.26 J/m²). The work functions of 41 faces, nearly all of elements, were 0.31 eV off, and 0.11 eV too low on average. Works between other compounds, and the distance, are unchecked. About a fifth of the library was added after this comparison: most of its magnets, ordered alloys and semimetals, every crystal of over 24 atoms, and those with Pr, Nd or a noble gas.", "properties": {"work of separation": {"bar": "missed, with an error in a change of 1.18 J/m², against a bar of 0.45 and 1.44 for predicting no change", "least_change_taken_as_resolved": "1.45 J/m²"}, "contact potential": {"bar": "missed, with an error in a change of 0.41 eV, against a bar of 0.30 and 0.82 for predicting no change", "least_change_taken_as_resolved": "0.45 eV"}}}, "warnings": ["Nothing tests how far the two crystals would react in time, or whether this interface could be grown. Other faces, endings or oxygen contents can give very different values."], "substrate": {"formula": "Nb5Te4", "space_group": "I4/m", "lattice_lengths_A": [10.336, 10.336, 3.685], "face": "(110)", "cells_in_the_ending": 1, "outer_planes_before_relaxing": "NbTe, Te at 0.9 Å, Nb at 2.0 Å, Nb at 2.5 Å", "on_the_relaxed_bare_face": "each element's outermost atom lies at a depth of 0.0 Å for Te and 1.0 Å for Nb", "bare_work_function_eV": 3.95}, "film": {"formula": "CoAl", "space_group": "Pm-3m", "lattice_lengths_A": [2.817, 2.817, 2.817], "face": "(110)", "cells_in_the_ending": 1, "outer_planes_before_relaxing": "CoAl, CoAl at 2.0 Å", "on_the_relaxed_bare_face": "each element's outermost atom lies at a depth of 0.0 Å for Al and 0.2 Å for Co", "note": "The lattice lengths are the unstrained crystal's, and the bare levels the strained film's.", "bare_work_function_eV": 5.01}, "fit": "12 cells of CoAl(110) on 5 of Nb₅Te₄(110), with [1-1-3] along [1-13], in 134.7 Å² and 234 atoms; the film is strained by +2.8% and −2.7% in the plane and +0.5% along its normal", "values": {"work_of_separation_J_per_m2": 1.58, "shortest_distance_across_A": 2.43, "contact_potential_eV": 1.05}, "standard_errors": {}, "definitions": {"work_of_separation_J_per_m2": "The energy to part the interface into two relaxed slabs, with the film still strained.", "shortest_distance_across_A": "The shortest distance between an atom of the substrate and one of the film.", "contact_potential_eV": "The film's work function less the substrate's, on the bare faces that join."}, "search": ["the learned potential PET-MAD, with D3's dispersion, relaxed 32 placings, and has a work of separation of 1.90 J/m² for this one", "Nb₅Te₄ ends, before relaxing and in one cell of its face, in NbTe, Te at 0.9 Å, Nb at 2.0 Å, Nb at 2.5 Å", "CoAl ends, before relaxing and in one cell of its face, in CoAl, CoAl at 2.0 Å"], "other_endings": [], "bonding": "shortest distance across 2.43 Å (Co–Nb, the film's atom first); contacts within 1.17 times their covalent radii and 0.7 Å of both atoms' shortest: Co–Nb 5.9 per nm² at 2.43–3.36 Å, Co–Te 5.9 per nm² at 2.44–3.05 Å, Al–Te 4.5 per nm² at 2.64–3.02 Å, Al–Nb 5.2 per nm² at 2.75–3.14 Å", "structure": {"cell_A": [[5.527, 7.309, 0.0], [-12.896, 7.309, 0.0], [0.0, 0.0, 38.4]], "symbols": "Te Nb Te Nb Nb Nb Te Nb Te Te Nb Te Nb Nb Nb Te Nb Te Te Nb Te Nb Nb Nb Te Nb Te Te Nb Te Nb Nb Nb Te Nb Te Te Nb Te Nb Nb Nb Te Nb Te Te Nb Te Nb Nb Nb Te Nb Te Te Nb Te Nb Nb Nb Te Nb Te Te Nb Te Nb Nb Nb Te Nb Te Te Nb Te Nb Nb Nb Te Nb Te Te Nb Te Nb Nb Nb Te Nb Te Co Al Co Al Co Al Co Al Co Al Co Al Co Al Co Al Co Al Co Al Co Al Co Al Co Al Co Al Co Al Co Al Co Al Co Al Co Al Co Al Co Al Co Al Co Al Co Al Co Al Co Al Co Al Co Al Co Al Co Al Co Al Co Al Co Al Co Al Co Al Co Al Co Al Co Al Co Al Co Al Co Al Co Al Co Al Co Al Co Al Co Al Co Al Co Al Co Al Co Al Co Al Co Al Co Al Co Al Co Al Co Al Co Al Co Al Co Al Co Al Co Al Co Al Co Al Co Al Co Al Co Al Co Al Co Al Co Al Co Al Co Al Co Al", "substrate_atoms": 90, "positions_from_the_learned_potential_A": [[-7.37, 8.97, 6.93], [-7.37, 14.24, 7.63], [-5.53, 12.12, 7.7], [-5.53, 9.66, 9.05], [-7.37, 7.41, 9.58], [-7.37, 12.41, 9.91], [-7.37, 9.9, 11.21], [-5.53, 7.81, 11.72], [-5.53, 12.98, 12.0], [-5.53, 8.95, 14.25], [-11.05, 6.81, 14.53], [-7.37, 12.04, 15.05], [-7.36, 9.51, 16.33], [-9.2, 7.28, 16.72], [-5.43, 12.23, 17.12], [-5.46, 9.71, 18.52], [-7.43, 7.74, 18.92], [-7.24, 12.87, 19.09], [-3.68, 8.97, 6.93], [-9.21, 6.93, 7.63], [-7.37, 4.81, 7.7], [-1.84, 9.66, 9.05], [-3.68, 7.41, 9.58], [-3.68, 12.41, 9.91], [-3.68, 9.9, 11.21], [-1.84, 7.81, 11.72], [-7.37, 5.67, 12.0], [-1.84, 8.95, 14.25], [-7.37, 6.81, 14.53], [-3.68, 12.03, 14.96], [-3.7, 9.54, 16.28], [-5.5, 7.25, 16.71], [-7.39, 4.92, 17.1], [-1.85, 9.74, 18.47], [-3.45, 7.54, 19.14], [-9.19, 5.52, 19.17], [-0.0, 8.97, 6.93], [-5.53, 6.93, 7.63], [-3.69, 4.81, 7.7], [-3.69, 2.36, 9.05], [-0.0, 7.41, 9.58], [-5.53, 5.1, 9.91], [0.0, 9.9, 11.21], [1.84, 7.81, 11.72], [-3.68, 5.67, 12.0], [1.84, 8.95, 14.25], [-3.68, 6.81, 14.53], [-5.54, 4.71, 14.98], [0.02, 9.51, 16.32], [-1.91, 7.22, 16.73], [-3.78, 4.84, 17.16], [-3.84, 2.27, 18.68], [-0.35, 7.46, 19.0], [-5.62, 5.59, 19.12], [-11.05, 8.97, 6.93], [1.84, 6.93, 7.63], [-9.21, 12.12, 7.7], [-9.21, 9.66, 9.05], [-11.05, 7.41, 9.58], [1.84, 5.1, 9.91], [1.84, 2.59, 11.21], [-9.21, 7.81, 11.72], [3.68, 5.67, 12.0], [-9.21, 8.95, 14.25], [3.68, 6.81, 14.53], [1.86, 4.74, 15.02], [-10.95, 9.53, 16.27], [-7.3, 14.57, 16.7], [3.66, 4.99, 17.17], [-9.15, 9.87, 18.64], [-11.02, 7.83, 19.1], [1.86, 5.62, 19.26], [-1.84, 1.66, 6.93], [-1.84, 6.93, 7.63], [-0.0, 4.81, 7.7], [-0.0, 2.36, 9.05], [3.68, 7.41, 9.58], [-1.84, 5.1, 9.91], [-1.84, 2.59, 11.21], [-0.0, 0.5, 11.72], [-0.0, 5.67, 12.0], [-0.0, 1.64, 14.25], [0.0, 6.81, 14.53], [-1.86, 4.72, 15.07], [-1.96, 2.15, 16.33], [1.81, 7.26, 16.74], [0.03, 5.03, 17.17], [0.05, 2.48, 18.32], [3.84, 7.68, 18.88], [-1.91, 5.06, 19.18], [-9.78, 6.79, 31.31], [-4.56, 11.67, 31.47], [-3.33, 12.28, 29.36], [-5.48, 13.49, 29.41], [-9.78, 6.79, 27.4], [-4.56, 11.67, 27.41], [-3.33, 12.27, 25.42], [-5.48, 13.49, 25.42], [-9.77, 6.78, 23.46], [-4.57, 11.64, 23.44], [-3.34, 12.21, 21.5], [-5.47, 13.45, 21.52], [-6.71, 12.88, 31.31], [-7.01, 10.45, 31.47], [-5.79, 11.06, 29.36], [-7.94, 12.28, 29.41], [-6.71, 12.88, 27.4], [-7.02, 10.45, 27.41], [-5.8, 11.05, 25.42], [-7.94, 12.27, 25.42], [-6.72, 12.87, 23.46], [-7.04, 10.41, 23.4], [-5.8, 11.03, 21.52], [-7.98, 12.18, 21.55], [-1.18, 1.92, 31.31], [4.04, 6.8, 31.47], [5.27, 7.4, 29.36], [3.12, 8.62, 29.41], [-1.18, 1.92, 27.4], [4.04, 6.79, 27.41], [5.27, 7.41, 25.4], [3.12, 8.63, 25.41], [-1.17, 1.95, 23.42], [4.06, 6.81, 23.39], [5.28, 7.31, 21.24], [-2.37, 1.35, 21.43], [-7.32, 8.01, 31.31], [-7.63, 5.58, 31.47], [-6.4, 6.18, 29.36], [-8.55, 7.4, 29.41], [-7.32, 8.01, 27.4], [-7.63, 5.58, 27.41], [-6.4, 6.18, 25.42], [-8.55, 7.4, 25.42], [-7.32, 7.99, 23.44], [-7.62, 5.57, 23.41], [-6.37, 6.2, 21.42], [-8.57, 7.37, 21.45], [-9.16, 11.67, 31.31], [-9.47, 9.23, 31.47], [-8.24, 9.84, 29.36], [2.5, 3.75, 29.41], [-9.17, 11.67, 27.4], [-9.47, 9.23, 27.41], [-8.25, 9.83, 25.41], [2.49, 3.74, 25.42], [-9.19, 11.65, 23.47], [-9.47, 9.21, 23.4], [-8.29, 9.78, 21.34], [2.49, 3.69, 21.46], [1.89, 8.01, 31.31], [1.58, 5.58, 31.47], [2.81, 6.18, 29.36], [0.66, 7.4, 29.41], [1.89, 8.01, 27.4], [1.58, 5.58, 27.41], [2.82, 6.19, 25.41], [0.67, 7.42, 25.42], [1.91, 8.03, 23.44], [1.59, 5.58, 23.42], [2.83, 6.21, 21.45], [0.66, 7.45, 21.53], [-5.48, 4.36, 31.31], [-0.26, 9.23, 31.47], [0.97, 9.84, 29.36], [-1.18, 11.06, 29.41], [-5.48, 4.36, 27.4], [-0.26, 9.23, 27.41], [0.97, 9.85, 25.39], [-1.18, 11.05, 25.41], [-5.47, 4.36, 23.43], [-0.26, 9.24, 23.36], [0.99, 9.85, 21.32], [-1.18, 11.07, 21.43], [1.28, 3.14, 31.31], [-11.93, 8.01, 31.47], [-10.7, 8.62, 29.36], [0.05, 2.53, 29.41], [1.27, 3.14, 27.4], [-11.93, 8.01, 27.41], [-10.71, 8.61, 25.41], [0.05, 2.53, 25.41], [1.26, 3.13, 23.44], [-11.95, 8.0, 23.37], [-10.72, 8.58, 21.42], [0.07, 2.5, 21.3], [-0.57, 6.79, 31.31], [-0.87, 4.36, 31.47], [0.35, 4.97, 29.36], [-1.8, 6.18, 29.41], [-0.57, 6.79, 27.4], [-0.88, 4.36, 27.41], [0.36, 4.97, 25.42], [-1.79, 6.19, 25.43], [-0.55, 6.8, 23.48], [-0.86, 4.38, 23.4], [0.41, 5.02, 21.44], [-1.8, 6.32, 21.51], [-2.41, 10.45, 31.31], [-2.72, 8.01, 31.47], [-1.49, 8.62, 29.36], [-3.64, 9.84, 29.41], [-2.41, 10.45, 27.4], [-2.72, 8.01, 27.41], [-1.48, 8.63, 25.4], [-3.64, 9.84, 25.41], [-2.42, 10.45, 23.42], [-2.7, 8.05, 23.4], [-1.52, 8.67, 21.28], [-3.66, 9.83, 21.38], [-3.02, 5.58, 31.31], [-3.33, 3.14, 31.47], [-2.1, 3.75, 29.36], [-4.25, 4.97, 29.41], [-3.02, 5.58, 27.4], [-3.33, 3.14, 27.41], [-2.1, 3.76, 25.41], [-4.25, 4.97, 25.42], [-3.0, 5.6, 23.47], [-3.32, 3.15, 23.37], [-2.02, 3.82, 21.43], [-4.19, 4.96, 21.51], [-4.87, 9.23, 31.31], [-5.17, 6.8, 31.47], [-3.94, 7.4, 29.36], [-6.09, 8.62, 29.41], [-4.87, 9.23, 27.4], [-5.17, 6.79, 27.41], [-3.94, 7.41, 25.42], [-6.1, 8.62, 25.42], [-4.88, 9.22, 23.44], [-5.18, 6.79, 23.44], [-3.97, 7.42, 21.49], [-6.11, 8.62, 21.38]], "relaxed_positions_A": [[-7.37, 8.97, 6.93], [-7.37, 14.24, 7.63], [-5.53, 12.12, 7.7], [-5.53, 9.66, 9.05], [-7.37, 7.41, 9.58], [-7.37, 12.41, 9.91], [-7.37, 9.9, 11.21], [-5.53, 7.81, 11.72], [-5.53, 12.98, 12.0], [-5.53, 8.95, 14.25], [-11.05, 6.81, 14.53], [-7.37, 12.05, 15.11], [-7.37, 9.52, 16.33], [-9.21, 7.27, 16.74], [-5.39, 12.21, 17.14], [-5.42, 9.68, 18.51], [-7.48, 7.76, 18.94], [-7.22, 12.87, 19.11], [-3.68, 8.97, 6.93], [-9.21, 6.93, 7.63], [-7.37, 4.81, 7.7], [-1.84, 9.66, 9.05], [-3.68, 7.41, 9.58], [-3.68, 12.41, 9.91], [-3.68, 9.9, 11.21], [-1.84, 7.81, 11.72], [-7.37, 5.67, 12.0], [-1.84, 8.95, 14.25], [-7.37, 6.81, 14.53], [-3.66, 12.03, 14.99], [-3.69, 9.56, 16.25], [-5.51, 7.27, 16.74], [-7.44, 4.97, 17.18], [-1.85, 9.76, 18.43], [-3.38, 7.56, 19.18], [-9.22, 5.55, 19.25], [-0.0, 8.97, 6.93], [-5.53, 6.93, 7.63], [-3.69, 4.81, 7.7], [-3.69, 2.36, 9.05], [0.0, 7.41, 9.58], [-5.53, 5.1, 9.91], [0.0, 9.9, 11.21], [1.84, 7.81, 11.72], [-3.68, 5.67, 12.0], [1.84, 8.95, 14.25], [-3.68, 6.81, 14.53], [-5.53, 4.74, 15.09], [0.04, 9.51, 16.32], [-1.88, 7.24, 16.72], [-3.71, 4.9, 17.23], [-3.8, 2.29, 18.67], [-0.37, 7.47, 19.03], [-5.6, 5.67, 19.17], [-11.05, 8.97, 6.93], [1.84, 6.93, 7.63], [-9.21, 12.12, 7.7], [-9.21, 9.66, 9.05], [-11.05, 7.41, 9.58], [1.84, 5.1, 9.91], [1.84, 2.59, 11.21], [-9.21, 7.81, 11.72], [3.68, 5.67, 12.0], [-9.21, 8.95, 14.25], [3.68, 6.81, 14.53], [1.86, 4.75, 15.08], [-10.94, 9.54, 16.26], [-7.31, 14.58, 16.72], [3.64, 5.04, 17.23], [-9.17, 9.88, 18.55], [-11.05, 7.84, 19.18], [1.84, 5.67, 19.32], [-1.84, 1.66, 6.93], [-1.84, 6.93, 7.63], [-0.0, 4.81, 7.7], [-0.0, 2.36, 9.05], [3.68, 7.41, 9.58], [-1.84, 5.1, 9.91], [-1.84, 2.59, 11.21], [0.0, 0.5, 11.72], [0.0, 5.67, 12.0], [0.0, 1.64, 14.25], [0.0, 6.81, 14.53], [-1.86, 4.72, 15.09], [-1.95, 2.18, 16.31], [1.82, 7.27, 16.77], [-0.01, 5.05, 17.19], [0.05, 2.48, 18.27], [3.89, 7.71, 19.0], [-1.86, 5.07, 19.27], [-9.8, 6.81, 31.41], [-4.58, 11.68, 31.57], [-3.35, 12.29, 29.47], [-5.5, 13.51, 29.51], [-9.8, 6.81, 27.5], [-4.58, 11.68, 27.51], [-3.35, 12.28, 25.51], [-5.5, 13.5, 25.51], [-9.8, 6.8, 23.54], [-4.6, 11.66, 23.53], [-3.37, 12.21, 21.58], [-5.5, 13.46, 21.58], [-6.73, 12.9, 31.41], [-7.03, 10.46, 31.57], [-5.81, 11.07, 29.47], [-7.95, 12.29, 29.51], [-6.73, 12.9, 27.5], [-7.03, 10.46, 27.51], [-5.82, 11.06, 25.51], [-7.96, 12.29, 25.51], [-6.75, 12.9, 23.54], [-7.05, 10.43, 23.49], [-5.83, 11.04, 21.61], [-7.99, 12.2, 21.6], [-1.2, 1.93, 31.41], [4.02, 6.81, 31.57], [5.25, 7.42, 29.47], [3.1, 8.63, 29.51], [-1.2, 1.93, 27.5], [4.02, 6.81, 27.51], [5.25, 7.42, 25.49], [3.11, 8.64, 25.5], [-1.19, 1.96, 23.5], [4.04, 6.82, 23.48], [5.24, 7.36, 21.37], [-2.41, 1.37, 21.5], [-7.34, 8.03, 31.41], [-7.65, 5.59, 31.57], [-6.42, 6.2, 29.47], [-8.57, 7.42, 29.51], [-7.34, 8.03, 27.5], [-7.65, 5.59, 27.51], [-6.42, 6.19, 25.5], [-8.57, 7.41, 25.51], [-7.34, 8.0, 23.51], [-7.65, 5.58, 23.49], [-6.41, 6.21, 21.49], [-8.6, 7.39, 21.5], [-9.18, 11.68, 31.41], [-9.49, 9.25, 31.57], [-8.26, 9.85, 29.47], [2.48, 3.76, 29.51], [-9.18, 11.68, 27.5], [-9.49, 9.24, 27.51], [-8.27, 9.84, 25.49], [2.47, 3.76, 25.51], [-9.21, 11.66, 23.54], [-9.49, 9.22, 23.48], [-8.3, 9.8, 21.47], [2.48, 3.7, 21.52], [1.87, 8.03, 31.41], [1.56, 5.59, 31.57], [2.79, 6.2, 29.47], [0.64, 7.42, 29.51], [1.87, 8.03, 27.5], [1.56, 5.59, 27.51], [2.8, 6.2, 25.5], [0.65, 7.43, 25.51], [1.89, 8.04, 23.52], [1.57, 5.6, 23.49], [2.82, 6.22, 21.53], [0.64, 7.46, 21.59], [-5.5, 4.37, 31.41], [-0.28, 9.25, 31.57], [0.95, 9.85, 29.47], [-1.2, 11.07, 29.51], [-5.5, 4.37, 27.5], [-0.28, 9.24, 27.51], [0.95, 9.86, 25.48], [-1.2, 11.07, 25.5], [-5.49, 4.38, 23.51], [-0.28, 9.26, 23.46], [0.93, 9.86, 21.45], [-1.21, 11.08, 21.5], [1.26, 3.15, 31.41], [-11.95, 8.03, 31.57], [-10.72, 8.63, 29.47], [0.03, 2.54, 29.51], [1.26, 3.15, 27.5], [-11.95, 8.02, 27.51], [-10.72, 8.63, 25.49], [0.03, 2.55, 25.51], [1.25, 3.15, 23.51], [-11.97, 8.02, 23.46], [-10.75, 8.58, 21.49], [0.04, 2.5, 21.39], [-0.58, 6.81, 31.41], [-0.89, 4.37, 31.57], [0.34, 4.98, 29.47], [-1.81, 6.2, 29.51], [-0.59, 6.81, 27.5], [-0.89, 4.37, 27.51], [0.34, 4.98, 25.5], [-1.81, 6.2, 25.53], [-0.58, 6.82, 23.56], [-0.88, 4.39, 23.48], [0.38, 5.02, 21.52], [-1.81, 6.34, 21.58], [-2.43, 10.46, 31.41], [-2.73, 8.03, 31.57], [-1.51, 8.63, 29.47], [-3.66, 9.85, 29.51], [-2.43, 10.46, 27.5], [-2.74, 8.02, 27.51], [-1.5, 8.64, 25.5], [-3.66, 9.85, 25.5], [-2.44, 10.46, 23.51], [-2.73, 8.06, 23.49], [-1.53, 8.69, 21.44], [-3.69, 9.84, 21.43], [-3.04, 5.59, 31.41], [-3.35, 3.16, 31.57], [-2.12, 3.76, 29.47], [-4.27, 4.98, 29.51], [-3.04, 5.59, 27.5], [-3.35, 3.15, 27.51], [-2.12, 3.77, 25.5], [-4.27, 4.98, 25.51], [-3.02, 5.61, 23.55], [-3.34, 3.16, 23.45], [-2.04, 3.82, 21.5], [-4.2, 4.97, 21.57], [-4.88, 9.24, 31.41], [-5.19, 6.81, 31.57], [-3.96, 7.42, 29.47], [-6.11, 8.63, 29.51], [-4.88, 9.24, 27.5], [-5.19, 6.81, 27.51], [-3.96, 7.42, 25.5], [-6.11, 8.63, 25.5], [-4.9, 9.22, 23.51], [-5.19, 6.81, 23.5], [-3.97, 7.43, 21.53], [-6.14, 8.64, 21.41]], "largest_force_eV_per_A": 0.054}, "run_times": ["structure search with the learned potential PET-MAD and D3 (234 atoms): 357 s on 16 vCPUs (AMD EPYC).", "r²SCAN+rVV10 relaxation of a slab in our DFT code, 3 runs (90 to 234 atoms): 324 to 1,740 s each on 16 vCPUs (Intel Xeon).", "r²SCAN+rVV10 single point of a slab in our DFT code, 3 runs (90 to 234 atoms): 111 to 1,101 s each on 16 vCPUs (Intel Xeon)."]}